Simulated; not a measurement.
{"formula": "SrRuO3", "space_group": "C2/m", "property": "band gap", "method": {"name": "HSE06, without phonons or spin–orbit coupling, but for the values that name the coupling", "program": "dft"}, "notes": ["Coordinates of k are in the reciprocal axes of the conventional cell."], "caution": "The crystal's structure or ground state is in some doubt; see the notes after the results.", "structure": {"cell": {"a": 12.265, "b": 3.174, "c": 6.7, "beta": 100.74}, "sites": [["Sr", "4i", 0.0993, 0, 0.3726], ["Ru", "4i", 0.2993, 0, 0.143], ["O", "4i", 0.1404, 0, 0.0014], ["O", "4i", 0.2496, 0, 0.6985], ["O", "4i", 0.433, 0, 0.334]], "relaxed_in": "r²SCAN", "starting_structure": "a calculated one from the Alexandria database"}, "values": {"band_gap_eV": 1.77, "gap_type": "indirect", "valence_top_at": "zone-boundary point k = (1, 0, −0.5)", "conduction_bottom_at": "Γ", "least_direct_gap_eV": 1.83, "least_direct_gap_at": "Γ", "band_gap_with_spin_orbit_eV": 1.71}, "measured": ["Measured on SrRuO3 (phase not stated): band gap 0 eV (metallic, no gap).", "Measured on SrRuO3 (Pnma): band gap 0 eV (a metal, no gap)."], "ground_state": {"method": "r²SCAN", "program": "dft", "energy_above_hull_meV_per_atom": 131, "band_gap_eV": 0.81, "magnetic_order": "none"}, "notes_on_the_results": {"notes": ["The gap with spin–orbit coupling is HSE06's, less the 0.06 eV that the coupling takes from the gap in r²SCAN on this structure.", "The remaining notes are on the crystal's structure and ground state.", "The crystal lies 131 meV per atom above another structure of this formula, one from the Materials Project in space group Pnma."], "on_the_method": {"known_error": "In our tests on 13 compounds of Ru, Rh or Os without moments, to which it gave under 2.3 eV, HSE06's gap was always wider than the measured one, by 0.35 eV on average."}}, "run_times": {"this_property": ["HSE06 single point with band energies (10 atoms, 144 k-points, bands at 5 k-points): 25 s on 16 vCPUs (AMD EPYC).", "r²SCAN+SOC single point with band energies (10 atoms, 144 k-points, with a search for the band edges over many further k-points): 11 s on 16 vCPUs (AMD EPYC).", "Together these used 9.6 vCPU-minutes.", "Of these, the runs added for a study of the band edges with spin–orbit coupling (methods run: r²SCAN+SOC) used 2.9 vCPU-minutes.", "A calculation may also rest on runs that weren't added for it."]}}